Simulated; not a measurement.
{"formula": "Y2MnB10", "space_group": "Pbam", "property": "magnetic ground state among collinear orders", "method": {"name": "r²SCAN", "program": "dft", "known_error": "On metals of V to Ni other than oxides and halides in our tests, it told rightly whether a magnet has a net moment or is an antiferromagnet in 82 of 96, made strong magnets' net moments 14% too large on average, and gave moments to 13 of 22 that have no magnetic order. Its competing phases and elements may have used any of our builds. Put on one zero, their energies agreed within 0.13 meV per atom in nine of ten, but about one magnetic run in fifty ended in another state."}, "notes": ["The moments are spins alone, and a site's is that within a sphere whose radius is about 0.4 of its atom's shortest bond.", "Plain r²SCAN's moments in the antiferromagnetic metals that we tested were about right where the measured ones are large, but 1 to 2 μB too high where those are about 2 μB or less. Plain r²SCAN also gives moments, small or large, to many metals that have no magnetic order."], "caution": "Some of these results are doubtful; see the notes after them.", "structure": {"cell": {"a": 5.621, "b": 11.189, "c": 4.132}, "sites": [["Y", "4g", 0.1921, 0.362, 0], ["Mn", "2b", 0, 0, 0.5], ["B", "4h", 0.0356, 0.1881, 0.5], ["B", "4h", 0.1267, 0.5391, 0.5], ["B", "4h", 0.1525, 0.6972, 0.5], ["B", "8i", 0.2065, 0.1144, 0.2008]], "relaxed_in": "r²SCAN", "starting_structure": "a calculated one from the Alexandria database"}, "values": {"magnetic_order": "antiferromagnetic", "kind_of_order_is_decided_in_this_method": true, "net_moment_μB_per_formula_unit": 0.0, "site_moments_μB": {"Y": [0.04, -0.04, 0.0], "Mn": [1.97, -1.97]}, "list_of_orders": [{"order": "the ground state's order (spins opposed in none of the Mn–Mn pairs at 4.14 Å, all at 5.61 Å and half at 6.26 Å)", "energy_meV_per_magnetic_atom": -39}, {"order": "spins opposed in all of the Mn–Mn pairs at 4.14 Å, all at 5.61 Å and half at 6.26 Å", "energy_meV_per_magnetic_atom": -30}, {"order": "spins opposed in none of the Mn–Mn pairs at 4.14 Å, none at 5.61 Å and all at 6.26 Å", "energy_meV_per_magnetic_atom": -8.7}, {"order": "spins opposed in none of the Mn–Mn pairs at 4.14 Å, none at 5.61 Å and half at 6.26 Å", "energy_meV_per_magnetic_atom": -2.4}, {"order": "parallel spins", "energy_meV_per_magnetic_atom": 0}]}, "ground_state": {"method": "r²SCAN", "program": "dft", "energy_above_hull_meV_per_atom": 73}, "notes_on_the_results": {"notes": ["By their coarse meshes of k-points, the list's energies can be several meV off.", "Spins are parallel out to 4.13 Å, and opposed in all of the Mn–Mn pairs at 5.62 Å and in half at 6.26 Å. The spins form (100) layers 2.8 Å apart, two up and two down.", "This is the lowest state found from 14 collinear starts. The list's distances and energies, per Mn, are from rougher runs with fewer k-points, on the structure relaxed from parallel spins. With the two compared states relaxed and with the full k-points, this state lies 42 meV per Mn below parallel spins. The list leaves out further states, from +1.8 up."]}}